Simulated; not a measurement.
{"formula": "CaY", "space_group": "P3m1", "property": "electric field gradients and quadrupole couplings", "method": {"name": "r²SCAN", "program": "dft", "known_error": "In our tests on 74 crystals, none a known magnet or with a U, 83 quadrupole couplings lay typically 10% from the measured ones, but small ones can be far off, and in four salts with nearly degenerate d orbitals Fe's Mössbauer splittings were mostly 1.6 to 3 times too large."}, "notes": ["The gradients are for atoms at rest. Vzz is the tensor's principal value of largest size. A coupling is the size of eQVzz/h, for the isotope's tabulated quadrupole moment Q (Stone, IAEA, INDC(NDS)-0833, 2021). A site's number counts its element's sites in the structure's order.", "The gradients are those of the magnetic state, whose order, uneven filling of the orbitals or slight distortion can give a site a gradient or an asymmetry that the structure's symmetry forbids. Where it makes a site's atoms differ, the largest is given. An NQR line leaves out the hyperfine field of that order, which would split it.", "The remaining notes are on the crystal's structure and ground state.", "r²SCAN can give a metal moments that are too large, or that the real one lacks, and can choose the wrong order."], "caution": "Some of these results are doubtful; see the notes after them.", "values": {"sites": {"Ca1": {"Vzz_1e21_V_per_m2": -1.67, "asymmetry": 0.0, "Vzz_axis": "along c", "isotope": "43Ca", "quadrupole_coupling_size_MHz": 1.65, "highest_NQR_line_MHz": 0.353}, "Ca2": {"Vzz_1e21_V_per_m2": -1.89, "asymmetry": 0.0, "Vzz_axis": "along c", "isotope": "43Ca", "quadrupole_coupling_size_MHz": 1.87, "highest_NQR_line_MHz": 0.4}, "Y1": {"Vzz_1e21_V_per_m2": 1.24, "asymmetry": 0.0}, "Y2": {"Vzz_1e21_V_per_m2": 0.67, "asymmetry": 0.0}}}, "structure": {"cell": {"a": 3.738, "c": 12.494}, "sites": [["Ca", "1a", 0, 0, 0], ["Ca", "1b", "1/3", "2/3", 0.2687], ["Y", "1a", 0, 0, 0.5237], ["Y", "1c", "2/3", "1/3", 0.7485]], "relaxed_in": "r²SCAN", "starting_structure": "a calculated one from the Alexandria database"}, "ground_state": {"method": "r²SCAN", "program": "dft", "energy_above_hull_meV_per_atom": 58, "magnetic_order": "antiferromagnetic", "kind_of_order_is_decided_in_this_method": false}, "notes_on_the_results": {"notes": ["At Y1 and Y2, a coarser mesh of k-points may change the gradient by up to a quarter, or by 0.04 × 10²¹ V/m² where it is small.", "The remaining notes are on the crystal's structure and ground state.", "Another structure of this formula, one from Alexandria in space group R-3m, lies 13 meV per atom below the crystal.", "The magnetic order is undecided, since the lowest states are too close to rank with confidence."]}, "run_times": {"this_property": ["r²SCAN single point with electric field gradients, 3 runs (8 atoms, spin-polarised): from 7.2 min (867 k-points) to 15 min (1,800 k-points) on 16 vCPUs (Intel Xeon), summing to 34 min."]}}